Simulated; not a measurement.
{"formula": "BaLaScO4", "space_group": "I4mm", "property": "electronic permittivity and Born charges", "method": {"name": "HSE06 perturbation theory, with the ions held, on the structure from r²SCAN", "program": "dft", "known_error": "In our tests of HSE06 on 19 crystals without moments, the electronic permittivity was typically 2% from the measured one, and at worst 35% too low."}, "notes": ["The indices and the reflectance, at normal incidence, hold well below the gap and above the vibrations, and the polarisability is by Clausius and Mossotti's relation. A single permittivity is a mean over directions, and the single index and the reflectance follow from the mean electronic permittivity. The principal indices are listed lowest first, and the birefringence is their spread.", "Tensors have x along a and y in the plane of a and b, and a Born tensor is that of the atom at its site's listed position, with a row for each direction of the field. An element's sites are numbered in the structure's order.", "The remaining notes are on the crystal's structure and ground state.", "The gap in r²SCAN is typically 20 to 30% too narrow, by our tests."], "caution": "Some of these results are doubtful; see the notes after them.", "values": {"electronic_permittivity": 4.18, "refractive_index": 2.04, "principal_refractive_indices": [2.027, 2.027, 2.078], "birefringence": 0.051, "reflectance_below_the_gap": 0.118, "electronic_polarisability_Å3_per_formula_unit": 13.2, "electronic_permittivity_tensor": [[4.11, 0, 0], [0, 4.11, 0], [0, 0, 4.32]], "born_charges_e": [{"site": "Ba", "mean": 2.68, "tensor": [[2.41, 0, 0], [0, 2.41, 0], [0, 0, 3.2]]}, {"site": "La", "mean": 4.0, "tensor": [[3.83, 0, 0], [0, 3.83, 0], [0, 0, 4.35]]}, {"site": "Sc", "mean": 3.95, "tensor": [[4.05, 0, 0], [0, 4.05, 0], [0, 0, 3.74]]}, {"site": "O1", "mean": -2.64, "tensor": [[-2.09, 0, 0], [0, -2.09, 0], [0, 0, -3.75]]}, {"site": "O2", "mean": -2.6, "tensor": [[-2.31, 0, 0], [0, -2.31, 0], [0, 0, -3.18]]}, {"site": "O3", "mean": -2.69, "tensor": [[-3.45, 0, 0], [0, -2.44, 0], [0, 0, -2.18]]}]}, "structure": {"cell": {"a": 4.08, "c": 12.904}, "sites": [["Ba", "2a", 0, 0, 0], ["La", "2a", 0, 0, 0.2857], ["Sc", "2a", 0, 0, 0.6454], ["O", "2a", 0, 0, 0.4697], ["O", "2a", 0, 0, 0.8097], ["O", "4b", 0, 0.5, 0.1585]], "relaxed_in": "r²SCAN", "starting_structure": "a calculated one from the Alexandria database"}, "ground_state": {"method": "r²SCAN", "program": "dft", "energy_above_hull_meV_per_atom": 47, "magnetic_order": "none"}, "notes_on_the_results": {"notes": ["Those differ slightly, which adds to the error of any difference between the runs, and can by itself fail a check.", "The field's first k-mesh was too coarse, so HSE06's response is from a finer one.", "The structure's stability wasn't tested in HSE06. In r²SCAN a vibration at Γ is imaginary, at 67i cm⁻¹."]}, "run_times": {"this_property": ["HSE06 single point (7 atoms, 32 k-points): 7 s on 16 vCPUs (Intel Xeon).", "HSE06 DFPT permittivity and Born charges with their ground state (7 atoms, 32 k-points): 80 s on 16 vCPUs (AMD EPYC).", "HSE06 DFPT permittivity and Born charges with their ground state (7 atoms, 147 k-points, further k-points of its own for the field's response): 46 s on 16 vCPUs (Intel Xeon).", "Together these used 35 vCPU-minutes."]}}